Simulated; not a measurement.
{"formula": "TlAgHfSe3", "space_group": "P2_1/m", "property": "relaxed structure and formation energy", "method": {"name": "r²SCAN+rVV10", "program": "our DFT code"}, "notes": ["A learned potential took the relaxation's first steps, and DFT finished it. No distortion of lower symmetry was looked for, except any that an order of spins or orbitals brings, so the crystal may be unstable against one.", "The values with spin–orbit coupling rest on a further run, with no atom moved. All the others leave it out. In our tests on six compounds, our DFT code and VASP differed by 0.01 eV per atom on average in the coupling's effect on the formation energy.", "The hull is built from a list of measured and predicted phases of these elements, in the same method. Most of those were relaxed by a learned potential and then loosely by DFT, which in a few left the potential's cell as it was.", "In our tests the cohesive energies of 22 transition metals missed by 0.4 eV per atom on average, and a compound carries its elements' errors in proportion.", "Without spin–orbit coupling, which lowers free atoms of Tl, Pb, Bi and Po, the cohesive energy is too high.", "A label such as Se1 counts that element's sites, in the structure's order.", "r²SCAN+rVV10 puts Cu's and Ag's filled d levels too high, so such a compound's gap is typically 0.6 to 1.1 eV too narrow, and can close."], "caution": "Some of these results are doubtful; see the notes after them.", "values": {"formation_energy_eV_per_atom": -0.939, "energy_above_hull_meV_per_atom": 0, "cohesive_energy_eV_per_atom": 4.33, "band_gap_eV": 1.0, "gap_is_direct": false, "least_direct_gap_eV": 1.07, "density_g_per_cm3": 8.06, "volume_Å3_per_atom": 24.98, "magnetic_order": "none", "formation_energy_with_spin_orbit_eV_per_atom": -0.912, "band_gap_with_spin_orbit_eV": 0.95, "least_direct_gap_with_spin_orbit_eV": 1.04, "dimensions_of_bonding": 3, "is_polar": false, "nearest_neighbours_Å": {"Ag–Se": 2.59, "Hf–Se": 2.63, "Tl–Se": 3.28}, "neighbours": {"Tl": "7 Se at 3.28 to 3.47 Å and 2 Ag at 3.62 Å [1 more Se at 4.14 Å]", "Ag": "4 Se (1 at 2.59, 2 at 2.71 and 1 at 2.76 Å), 2 Ag at 2.83 Å, 2 Hf at 3.22 Å and 2 Tl at 3.62 Å [AgSe₄ tetrahedron, angles 92 to 118°]", "Hf": "6 Se at 2.63 to 2.73 Å and 2 Ag at 3.22 Å [HfSe₆ octahedron, angles 81 to 105°]", "Se1": "1 Ag at 2.59 Å, 2 Hf at 2.69 Å and 2 Tl at 3.44 Å", "Se2": "1 Hf at 2.63 Å, 3 Ag (2 at 2.71 and 1 at 2.76 Å) and 3 Tl (2 at 3.34 and 1 at 3.47 Å)", "Se3": "3 Hf (2 at 2.72 and 1 at 2.73 Å) and 2 Tl at 3.28 Å"}, "shortest_distances_of_other_pairs_Å": {"Tl–Tl": 3.9, "Hf–Hf": 3.9}, "lowest_mixture_of_other_formulas": [{"formula": "Tl2HfSe3", "space_group": "P2_1/m", "share_of_atoms": 0.5, "formation_energy_eV_per_atom": -1.028, "structure_is_from": "the Materials Project"}, {"formula": "Ag2Se", "space_group": "P2_12_12_1", "share_of_atoms": 0.25, "formation_energy_eV_per_atom": -0.125, "structure_is_from": "the Materials Project"}, {"formula": "HfSe2", "space_group": "P-3m1", "share_of_atoms": 0.25, "formation_energy_eV_per_atom": -1.545, "structure_is_from": "the Materials Project"}], "energy_above_that_mixture_meV_per_atom": -8}, "structure": {"cell": {"a": 8.046, "b": 3.897, "c": 10.108, "beta": 108.95}, "sites": [["Tl", "2e", 0.2354, 0.25, 0.1969], ["Ag", "2e", 0.4385, 0.25, 0.8936], ["Hf", "2e", 0.8082, 0.25, 0.3421], ["Se", "2e", 0.4077, 0.25, 0.6301], ["Se", "2e", 0.7793, 0.25, 0.075], ["Se", "2e", 0.9455, 0.25, 0.6273]], "relaxed_in": "r²SCAN+rVV10", "before_relaxation": {"source": "a calculated one from the Open Quantum Materials Database", "space_group": "P2_1/m", "cell": {"a": 8.194, "b": 3.918, "c": 10.177, "beta": 109.51}, "sites": [["Tl", "2e", 0.2367, 0.25, 0.202], ["Ag", "2e", 0.4357, 0.25, 0.8911], ["Hf", "2e", 0.8074, 0.25, 0.3407], ["Se", "2e", 0.4034, 0.25, 0.627], ["Se", "2e", 0.7768, 0.25, 0.0734], ["Se", "2e", 0.9491, 0.25, 0.6271]]}}, "notes_on_the_results": {"notes": ["Through its 7 Se, Tl shares faces with 2 Tl and 1 Hf, edges with 2 Tl, 3 Ag and 1 Hf, and corners with 5 Ag and 8 Hf. Through its 4 Se, Ag shares edges with 3 Tl, 2 Ag and 2 Hf, and corners with 5 Tl, 2 Ag (Ag–Se–Ag 92°) and 1 Hf. Through its 6 Se, Hf shares a face with 1 Tl, edges with 1 Tl, 2 Ag and 4 Hf, and corners with 8 Tl and 1 Ag.", "The formation energy is relative to hcp Tl, fcc Ag, hcp Hf and trigonal Se.", "Another structure of this formula, one from OQMD in space group Pnma, lies 1 meV per atom below the crystal, which counts as a tie, and has nearly the same volume.", "No moments survive from a start with parallel spins.", "The band gap is indirect, from Γ to a point near k = (0.01, 0, 0.37). At their nearest, the two edges' k-points lie 0.25 Å⁻¹ apart. The least direct gap lies at a point near k = (0.04, 0, −0.25). Here k is in the reciprocal axes of the conventional cell."], "on_the_method": {"known_error": "On compounds with a large volume per atom in our tests, it missed measured formation enthalpies by 0.06 eV per atom and volumes by 1.7% on average. Its competing phases and elements may have used any of our builds. Put on one zero, their energies agreed within 0.13 meV per atom in nine of ten, but about one magnetic run in fifty ended in another state."}}, "run_times": {"relaxation_and_ground_state": ["The learned potential PET-MAD, first guess at the structure, which DFT may not use (12 atoms): 13 s on 4 vCPUs (AMD EPYC).", "Our DFT code, r²SCAN+rVV10 single point, 2 runs (12 atoms): 15 s (24 k-points) and 27 s (36 k-points, spin-polarised) on 4 vCPUs (Intel Xeon).", "Our DFT code, r²SCAN+rVV10 relaxation, 2 runs (12 atoms): 20 s (36 k-points, 8 steps) and 24 s (120 k-points, 4 steps) on 16 vCPUs (Intel Xeon).", "Our DFT code, r²SCAN+rVV10 single point with band energies, 2 runs (12 atoms, 36 k-points): 13 s (bands at 39 k-points) and 15 s (bands at 89 k-points) on 16 vCPUs (Intel Xeon).", "Our DFT code, r²SCAN+rVV10 single point with band energies, 2 runs (12 atoms, 36 k-points): 25 s (bands at 27 k-points) and 27 s (bands at 20 k-points) on 4 vCPUs (Intel Xeon).", "Our DFT code, r²SCAN+rVV10+SOC single point with band energies (12 atoms, 24 k-points, bands at 15 k-points): 23 s on 16 vCPUs (Intel Xeon).", "Together these used 32 vCPU-minutes."]}}